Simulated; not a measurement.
{"formula": "Tl2Fe2Br7", "space_group": "Cm", "property": "Bader charges", "method": {"name": "r²SCAN+U+rVV10 (U = 2.5 eV on Fe), with Bader's analysis of the density", "program": "our DFT code", "known_error": "In our tests on over 100 crystals, our DFT code's and VASP's mean charges of an element differed by 0.01 e in the median, and by about 0.3 e at most, in perchlorates, where our DFT code's match a calculation with all the electrons."}, "notes": ["Sites are numbered by element in the order of the structure's list, and are given only where an element's atoms differ by 0.05 e or more.", "A Bader charge is not an oxidation state: in a salt it's usually smaller, and in an alloy it also counts how the atoms share the space.", "Our own script averages the atoms' charges, and gives any maximum of the density on a bond between two like atoms of a non-metal or metalloid to those atoms.", "The values leave out spin–orbit coupling.", "The remaining notes are on the crystal's structure and ground state.", "In our tests on five chlorides and bromides, the gap in r²SCAN with a U was up to 1.5 eV too narrow.", "r²SCAN+U+rVV10 can choose the wrong magnetic order, or give one to a crystal that really has none.", "With a U, an order of the d orbitals can distort a crystal far more than it really does."], "caution": "The crystal's structure or ground state is in some doubt; see the notes after the results.", "structure": {"cell": {"a": 10.752, "b": 11.241, "c": 6.847, "beta": 110.28}, "sites": [["Tl", "4b", 0, 0.2434, 0], ["Fe", "2a", 0.1609, 0, 0.5513], ["Fe", "2a", 0.745, 0, 0.4186], ["Br", "2a", 0.1536, 0, 0.2008], ["Br", "2a", 0.5115, 0, 0.2859], ["Br", "2a", 0.8217, 0, 0.7856], ["Br", "4b", 0.1821, 0.187, 0.7185], ["Br", "4b", 0.3202, 0.3265, 0.3008]], "relaxed_in": "r²SCAN+U+rVV10 (U = 2.5 eV on Fe)", "starting_structure": "a calculated one from the Alexandria database"}, "values": {"mean_charges_e": {"Tl": 0.73, "Fe": 1.28, "Br": -0.57}, "charges_of_unlike_sites_e": {"Fe1": 1.15, "Fe2": 1.42, "Br1": -0.6, "Br2": -0.54, "Br3": -0.54, "Br4": -0.62, "Br5": -0.55}, "mean_basin_volumes_Å3": {"Tl": 32.6, "Fe": 15.0, "Br": 39.1}}, "ground_state": {"method": "r²SCAN+U+rVV10", "program": "our DFT code", "energy_above_hull_meV_per_atom": 88, "magnetic_order": "ferrimagnetic", "kind_of_order_is_decided_in_this_method": false}, "notes_on_the_results": {"notes": ["The basins leave out 5% of the cell, where the density is under 0.001 electrons per bohr³.", "The remaining notes are on the crystal's structure and ground state.", "The crystal's relaxation moved far from the starting structure.", "The crystal's relaxation began in space group C2/m with 11 atoms in the primitive cell, and didn't keep that symmetry.", "The magnetic order is undecided, since the order that was lowest in rougher runs has no final run on this structure.", "The pattern of the opposed spins is in doubt, since the order that was lowest in rougher runs seems to lack a change of structure by which the ground state gained.", "Against the structure on which the magnetic orders were first compared, the lowest one's relaxation shifts atoms by up to 1.42 Å."]}, "run_times": {"this_property": ["Our DFT code, r²SCAN+U+rVV10 single point with Bader charges (11 atoms, 96 k-points, spin-polarised): 70 s on 16 vCPUs (Intel Xeon)."]}}